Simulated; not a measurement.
{"formula": "C14H24Cu2O18", "space_group": "P-1", "property": "Bader charges", "method": {"name": "r²SCAN+rVV10, with Bader's analysis of the density", "program": "our DFT code", "known_error": "In our tests on over 100 crystals, our DFT code's and VASP's mean charges of an element differed by 0.01 e in the median, and by about 0.3 e at most, in perchlorates, where our DFT code's match a calculation with all the electrons."}, "notes": ["Sites are numbered by element in the order of the structure's list, and are given only where an element's atoms differ by 0.05 e or more.", "A Bader charge is not an oxidation state: in a salt it's usually smaller, and in an alloy it also counts how the atoms share the space.", "Our own script averages the atoms' charges, and gives any maximum of the density on a bond between two like atoms of a non-metal or metalloid to those atoms.", "The remaining notes are on the crystal's structure and ground state.", "r²SCAN binds monovalent Cu in oxides too weakly against divalent Cu and the metal, by about 0.1 eV for each Cu atom in our test against measurement. So it makes Cu₂O unstable against CuO and Cu, though the real one is stable.", "Without a U, the gap in r²SCAN+rVV10 of a compound with moments on an open d shell can be several times too narrow.", "r²SCAN+rVV10 can choose the wrong magnetic order, or give one to a crystal that really has none."], "caution": "The crystal's structure or ground state is in some doubt; see the notes after the results.", "values": {"mean_charges_e": {"Cu": 1.28, "H": 0.55, "C": 0.48, "O": -1.24}, "charges_of_unlike_sites_e": {"H1": 0.63, "H2": 0.65, "H3": 0.64, "H4": 0.09, "H5": 0.64, "H6": 0.64, "H7": 0.64, "H8": 0.61, "H9": 0.09, "H10": 0.64, "H11": 0.66, "H12": 0.62, "C1": 0.0, "C2": 1.7, "C3": -0.02, "C4": -0.04, "C5": 0.0, "C6": -0.01, "C7": 1.73, "O1": -1.22, "O2": -1.22, "O3": -1.25, "O4": -1.21, "O5": -1.29, "O6": -1.24, "O7": -1.23, "O8": -1.28, "O9": -1.26}, "mean_basin_volumes_Å3": {"Cu": 10.6, "H": 2.4, "C": 8.3, "O": 16.6}}, "structure": {"cell": {"a": 6.442, "b": 9.152, "c": 10.871, "alpha": 62.64, "beta": 73.36, "gamma": 65.07}, "sites": [["Cu", "2i", 0.0615, 0.2716, 0.0782], ["H", "2i", 0.0855, 0.9616, 0.7306], ["H", "2i", 0.176, 0.9625, 0.2168], ["H", "2i", 0.2402, 0.1186, 0.7502], ["H", "2i", 0.2705, 0.6254, 0.6642], ["H", "2i", 0.3097, 0.6301, 0.012], ["H", "2i", 0.3516, 0.1237, 0.5979], ["H", "2i", 0.3714, 0.5759, 0.8852], ["H", "2i", 0.3861, 0.3286, 0.3398], ["H", "2i", 0.3677, 0.7483, 0.411], ["H", "2i", 0.4665, 0.112, 0.161], ["H", "2i", 0.491, 0.1887, 0.9933], ["H", "2i", 0.5223, 0.1352, 0.3672], ["C", "2i", 0.0262, 0.5377, 0.4259], ["C", "2i", 0.0834, 0.3809, 0.8101], ["C", "2i", 0.0767, 0.4889, 0.6586], ["C", "2i", 0.1817, 0.6334, 0.3695], ["C", "2i", 0.1989, 0.6021, 0.599], ["C", "2i", 0.2531, 0.6731, 0.4546], ["C", "2i", 0.3039, 0.669, 0.2246], ["O", "2i", 0.0725, 0.4538, 0.8891], ["O", "2i", 0.061, 0.0602, 0.2445], ["O", "2i", 0.1091, 0.2221, 0.8568], ["O", "2i", 0.2682, 0.669, 0.9182], ["O", "2i", 0.3264, 0.0446, 0.6952], ["O", "2i", 0.4471, 0.2157, 0.414], ["O", "2i", 0.3898, 0.2023, 0.079], ["O", "2i", 0.3671, 0.5482, 0.1804], ["O", "2i", 0.3505, 0.8079, 0.1584]], "relaxed_in": "r²SCAN+rVV10", "starting_structure": "a measured one from the Crystallography Open Database"}, "ground_state": {"method": "r²SCAN+rVV10", "program": "our DFT code", "energy_above_hull_meV_per_atom": 106, "magnetic_order": "ferromagnetic", "kind_of_order_is_decided_in_this_method": false}, "notes_on_the_results": {"notes": ["The basins leave out 4% of the cell, where the density is under 0.001 electrons per bohr³.", "The remaining notes are on the crystal's structure and ground state.", "The crystal's relaxation moved far from the starting structure.", "Its volume ends 9% smaller and its cell's b ends 13% longer than in the measured structure from which it began. The calculation leaves out thermal and zero-point expansion.", "The magnetic order is undecided, since the lowest states are too close to rank with confidence.", "The gap depends on the order: in r²SCAN+rVV10 and on the same k-points, another state, with opposed spins and no net moment, has a gap that is 0.07 eV wider."]}, "run_times": {"this_property": ["Our DFT code, r²SCAN+rVV10 single point with Bader charges (58 atoms, 96 k-points, spin-polarised): 2.4 min on 16 vCPUs (AMD EPYC)."]}}